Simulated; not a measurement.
{"formula": "RbNaGeO3", "space_group": "Pna2_1", "property": "relaxed structure and formation energy", "method": {"name": "r²SCAN", "program": "dft", "known_error": "On oxides and halides in our tests, it missed measured formation enthalpies by 0.07 eV per atom and volumes by 1% on average. Its competing phases and elements may have used any of our builds. Put on one zero, their energies agreed within 0.13 meV per atom in nine of ten, but about one magnetic run in fifty ended in another state."}, "notes": ["A learned potential took the relaxation's first steps, and DFT finished it. No distortion of lower symmetry was looked for, except any that an order of spins or orbitals brings, so the crystal may be unstable against one.", "The hull is built from a list of measured and predicted phases of these elements, in the same method. Most of those were relaxed by a learned potential and then loosely by DFT, which in a few left the potential's cell as it was.", "A label such as O1 counts that element's sites, in the structure's order.", "The formation energy is relative to bcc Rb, bcc Na, diamond Ge and O₂ molecules.", "Our list of phases has no other structure of this formula, so none was compared.", "The gap in r²SCAN is typically 20 to 30% too narrow, by our tests."], "values": {"formation_energy_eV_per_atom": -1.931, "energy_above_hull_meV_per_atom": 0, "cohesive_energy_eV_per_atom": 4.3, "band_gap_eV": 3.95, "gap_is_direct": true, "least_direct_gap_eV": 3.95, "density_g_per_cm3": 4.13, "volume_Å3_per_atom": 15.34, "magnetic_order": "none", "dimensions_of_bonding": 3, "is_polar": true, "nearest_neighbours_Å": {"Ge–O": 1.71, "Na–O": 2.26, "Rb–O": 2.9}, "neighbours": {"Rb": "8 O at 2.90 to 3.15 Å [distorted RbO₈ cube; 1 more O at 3.54 Å]", "Na": "5 O at 2.26 to 2.62 Å", "Ge": "4 O at 1.71 to 1.82 Å [GeO₄ tetrahedron, angles 97 to 119°]", "O1": "2 Ge at 1.81 and 1.82 Å (123° apart), 1 Na at 2.42 Å and 2 Rb at 3.02 and 3.10 Å", "O2": "1 Ge at 1.71 Å, 1 Na at 2.26 Å and 4 Rb at 2.90 to 3.15 Å", "O3": "1 Ge at 1.73 Å, 3 Na (2 at 2.37 and 1 at 2.62 Å) and 2 Rb at 3.04 Å"}, "shortest_distances_of_other_pairs_Å": {"Na–Ge": 3.19, "Ge–Ge": 3.2, "Rb–Na": 3.35, "Na–Na": 3.44, "Rb–Ge": 3.48, "Rb–Rb": 3.58}, "lowest_mixture_of_other_formulas": [{"formula": "Na2GeO3", "space_group": "Cmc2_1", "share_of_atoms": 0.5, "formation_energy_eV_per_atom": -1.948, "structure_is_from": "the Materials Project"}, {"formula": "Rb2GeO3", "space_group": "P2_1/c", "share_of_atoms": 0.5, "formation_energy_eV_per_atom": -1.893, "structure_is_from": "the Materials Project"}], "energy_above_that_mixture_meV_per_atom": -10}, "structure": {"cell": {"a": 7.113, "b": 10.776, "c": 4.804}, "sites": [["Rb", "4a", 0.1207, 0.2312, 0], ["Na", "4a", 0.1253, 0.9208, 0.0129], ["Ge", "4a", 0.1232, 0.5545, 0.974], ["O", "4a", 0.0811, 0.5263, 0.6051], ["O", "4a", 0.1159, 0.7116, 0.0261], ["O", "4a", 0.1684, 0.9763, 0.5391]], "relaxed_in": "r²SCAN", "before_relaxation": {"source": "a guess, made by putting other elements into another crystal's structure, and relaxing or resizing it with learned potentials", "space_group": "Pna2_1", "cell": {"a": 7.075, "b": 10.776, "c": 4.831}, "sites": [["Rb", "4a", 0.1237, 0.2319, 0], ["Na", "4a", 0.1249, 0.9206, 0.0118], ["Ge", "4a", 0.1229, 0.5545, 0.9729], ["O", "4a", 0.0821, 0.5264, 0.6054], ["O", "4a", 0.1128, 0.7114, 0.0259], ["O", "4a", 0.1678, 0.9765, 0.5402]]}}, "notes_on_the_results": {"notes": ["Through its 5 O, Na shares edges with 2 Na and 1 Ge, and corners with 2 Na (Na–O–Na 149°) and 4 Ge. Through its 4 O, Ge shares an edge with 1 Na, and corners with 4 Na and 2 Ge (Ge–O–Ge 123°). That count leaves out Rb.", "The relaxed crystal is itself among the listed phases, one built by analogy with a form of KNaGeO₃.", "No moments survive from a start with parallel spins.", "The band gap is direct, at Γ. The valence bands are as high at a point near k = (0, 0.33, 0), to within 0.01 eV. Here k is in the reciprocal axes of the conventional cell."]}, "run_times": {"relaxation_and_ground_state": ["The learned potential PET-MAD, first guess at the structure, which DFT may not use (24 atoms): 14 s on 4 vCPUs (AMD EPYC).", "r²SCAN single point (24 atoms, 36 k-points, spin-polarised): 22 s on 4 vCPUs (AMD EPYC).", "r²SCAN single point (24 atoms, 120 k-points): 17 s on 16 vCPUs (Intel Xeon).", "r²SCAN relaxation (24 atoms, 36 k-points, 4 steps): 7 s on 16 vCPUs (AMD EPYC).", "r²SCAN single point with band energies (24 atoms, 36 k-points, bands at 55 k-points): 55 s on 16 vCPUs (Intel Xeon).", "r²SCAN single point with band energies (24 atoms, 36 k-points, bands at 11 k-points): 29 s on 4 vCPUs (Intel Xeon).", "Together these used 25 vCPU-minutes."]}}